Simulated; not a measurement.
{"formula": "Ni3CuZn2", "space_group": "P4/mmm", "property": "orbital make-up of the electronic states", "method": {"name": "r²SCAN, with Löwdin's projections of the states", "program": "our DFT code", "known_error": "In our tests on 61 crystals, our DFT code and VASP agreed within 0.05 eV on a centre and 1 point on a share nine times in ten, but another choice of orbitals often changes a share by 10 to 60% of itself, and typically moves a centre by 0.1 eV, or by 0.3 for an early metal's d and 0.7 for a metal's p."}, "notes": ["Our DFT code projects the states on free atoms' orbitals, made orthogonal by Löwdin's method, and our own script averages over energy, so counts and shares are approximate.", "A shell's centre is the mean energy of the middle 80% of its filled states, over all its element's atoms, and its marks are the means around their 10% and 90% points. Its count includes its share of the bonds, so a formally empty shell has one too.", "In our tests against measurement (in arXiv:1505.05245 and arXiv:2007.11150), r²SCAN put the d states of Zn and Cd 1.6 to 3.2 eV too high.", "Energies are from the Fermi level, and states are counted down to −12 eV, or −17 for Zn 3d. A shell may have gaps between its marks, so its centre is a mean and needn't be a level. Weight in a distant band can pull a mark far out, and the centre too.", "Densities of states are of both spins, and are converged to about 5%, except beside narrow peaks and in dips. Those at the Fermi level are averaged over about 0.1 eV, so beside a steep edge they take in its tail.", "The rest of the states lies in shells that aren't named, such as most elements' outer s, or in no orbital, as between the atoms. Most metals' empty p shells aren't projected on, so their neighbours' counts and shares take in part of that weight."], "structure": {"cell": {"a": 2.853, "c": 8.344}, "sites": [["Ni", "1a", 0, 0, 0], ["Ni", "2g", 0, 0, 0.3366], ["Cu", "1d", 0.5, 0.5, 0.5], ["Zn", "2h", 0.5, 0.5, 0.1713]], "relaxed_in": "r²SCAN", "starting_structure": "a calculated one from the Alexandria database"}, "values": {"filled_shells": {"Ni 3d": {"electrons_per_atom": 9.0, "centre_eV": -1.74, "lower_mark_eV": -3.6, "upper_mark_eV": -0.7}, "Cu 3d": {"electrons_per_atom": 9.8, "centre_eV": -2.88, "lower_mark_eV": -4.2, "upper_mark_eV": -1.1}, "Zn 3d": {"electrons_per_atom": 10.0, "centre_eV": -7.43, "lower_mark_eV": -7.8, "upper_mark_eV": -6.7}}, "states_at_the_fermi_level_per_eV_per_atom": 0.38, "mean_states_per_eV_per_atom_in_ranges_from_the_fermi_level": {"−1.5 to 0 eV": 1.69, "−0.3 to 0 eV": 0.3, "0 to 0.3 eV": 0.45, "0 to 1.5 eV": 0.37}, "shares_at_the_fermi_level_percent": {"Ni 3d": 63, "Cu 3d": 5, "Zn 3d": 1, "the rest": 31}, "states_at_the_fermi_level_per_eV_per_atom_of_its_element": {"Ni 3d": 0.48, "Cu 3d": 0.11, "Zn 3d": 0.009}}, "ground_state": {"method": "r²SCAN", "program": "our DFT code", "energy_above_hull_meV_per_atom": 25, "magnetic_order": "none"}, "notes_on_the_results": {"notes": ["Within 1.5 eV of the Fermi level the density of states, per eV and atom and averaged over about 0.1 eV, is highest (3.17) at the lower end of that range. Within 1.5 eV of the Fermi level it is lowest (0.27) at the upper end of that range."]}, "run_times": {"this_property": ["Our DFT code, r²SCAN single point with density of states (6 atoms, 720 k-points, 4,232-point k-mesh for the density of states): 37 s on 4 vCPUs (AMD EPYC)."]}}